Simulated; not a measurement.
{"formula": "KTl2LaBr6", "space_group": "P2_1/c", "property": "relaxed structure and formation energy", "method": {"name": "r²SCAN+rVV10", "program": "our DFT code"}, "notes": ["A learned potential took the relaxation's first steps, and DFT finished it. No distortion of lower symmetry was looked for, except any that an order of spins or orbitals brings, so the crystal may be unstable against one.", "The values with spin–orbit coupling rest on a further run, with no atom moved. All the others leave it out. In our tests on six compounds, our DFT code and VASP differed by 0.01 eV per atom on average in the coupling's effect on the formation energy.", "The hull is built from a list of measured and predicted phases of these elements, in the same method. Most of those were relaxed by a learned potential and then loosely by DFT, which in a few left the potential's cell as it was.", "Without spin–orbit coupling, which lowers free atoms of Tl, Pb, Bi and Po, the cohesive energy is too high.", "A label such as Br1 counts that element's sites, in the structure's order.", "Our list of phases has no other structure of this formula, so none was compared.", "Without spin–orbit coupling, the gap in r²SCAN+rVV10 of a halide of Tl or Pb is typically about 10% too narrow.", "With spin–orbit coupling a gap in r²SCAN+rVV10 is usually too narrow, so it needn't be nearer the real one than the gap without."], "values": {"formation_energy_eV_per_atom": -1.67, "energy_above_hull_meV_per_atom": 54, "cohesive_energy_eV_per_atom": 3.54, "band_gap_eV": 3.87, "gap_is_direct": false, "least_direct_gap_eV": 3.9, "density_g_per_cm3": 4.92, "volume_Å3_per_atom": 35.99, "magnetic_order": "none", "formation_energy_with_spin_orbit_eV_per_atom": -1.633, "band_gap_with_spin_orbit_eV": 3.64, "least_direct_gap_with_spin_orbit_eV": 3.73, "dimensions_of_bonding": 3, "is_polar": false, "nearest_neighbours_Å": {"La–Br": 2.94, "K–Br": 3.2, "Tl–Br": 3.22}, "neighbours": {"K": "6 Br (4 at 3.20 and 2 at 3.22 Å) [KBr₆ octahedron, angles 81 to 99°]", "Tl": "7 Br at 3.22 to 3.63 Å [1 more Br at 4.23 Å]", "La": "6 Br at 2.94 Å [LaBr₆ octahedron]", "Br1": "1 La at 2.94 Å, 1 K at 3.20 Å and 3 Tl (1 at 3.28, 1 at 3.59 and 1 at 3.63 Å)", "Br2": "1 La at 2.94 Å, 1 K at 3.22 Å and 2 Tl at 3.36 and 3.49 Å", "Br3": "1 La at 2.94 Å, 1 K at 3.20 Å and 2 Tl at 3.22 and 3.32 Å"}, "lowest_mixture_of_other_formulas": [{"formula": "K2LaBr5", "space_group": "Pnma", "share_of_atoms": 0.4, "formation_energy_eV_per_atom": -2.177, "structure_is_from": "the Materials Project"}, {"formula": "Tl2LaBr5", "space_group": "Pnma", "share_of_atoms": 0.4, "formation_energy_eV_per_atom": -1.655, "structure_is_from": "Alexandria"}, {"formula": "TlBr", "space_group": "Pm-3m", "share_of_atoms": 0.2, "formation_energy_eV_per_atom": -0.954, "structure_is_from": "the Materials Project"}], "energy_above_that_mixture_meV_per_atom": 54}, "structure": {"cell": {"a": 7.573, "b": 8.589, "c": 12.952, "beta": 121.29}, "sites": [["K", "2a", 0, 0, 0], ["Tl", "4e", 0.198, 0.0962, 0.74], ["La", "2d", 0.5, 0, 0.5], ["Br", "4e", 0.1229, 0.1667, 0.4465], ["Br", "4e", 0.2701, 0.7052, 0.4232], ["Br", "4e", 0.4122, 0.0614, 0.2548]], "relaxed_in": "r²SCAN+rVV10", "before_relaxation": {"source": "a calculated one from the Alexandria database", "space_group": "P2_1/c", "cell": {"a": 7.922, "b": 8.694, "c": 13.621, "beta": 122.41}, "sites": [["K", "2a", 0, 0, 0], ["Tl", "4e", 0.2023, 0.0723, 0.7256], ["La", "2d", 0.5, 0, 0.5], ["Br", "4e", 0.1456, 0.1718, 0.4567], ["Br", "4e", 0.2448, 0.7218, 0.4122], ["Br", "4e", 0.4026, 0.0716, 0.2631]]}}, "notes_on_the_results": {"notes": ["Through its 7 Br, Tl shares edges with 3 Tl and 3 La, and corners with 4 Tl and 1 La. Through its 6 Br, La shares edges with 6 Tl, and corners with 2 Tl. That count leaves out K.", "The formation energy is relative to bcc K, hcp Tl, double hcp La and solid Br₂.", "No moments survive from a start with parallel spins.", "The band gap is indirect, from Γ to a point near k = (0.33, 0, 0.07). The least direct gap lies at Γ. Here k is in the reciprocal axes of the conventional cell."], "on_the_method": {"known_error": "On compounds with a large volume per atom in our tests, it missed measured formation enthalpies by 0.06 eV per atom and volumes by 1.7% on average. Its competing phases and elements may have used any of our builds. Put on one zero, their energies agreed within 0.13 meV per atom in nine of ten, but about one magnetic run in fifty ended in another state."}}, "run_times": {"relaxation_and_ground_state": ["The learned potential PET-MAD, first guess at the structure, which DFT may not use (20 atoms): 13 s on 4 vCPUs (AMD EPYC).", "Our DFT code, r²SCAN+rVV10 single point (20 atoms, 12 k-points, spin-polarised): 8 s on 16 vCPUs (Intel Xeon).", "Our DFT code, r²SCAN+rVV10 single point (20 atoms, 12 k-points): 17 s on 4 vCPUs (Intel Xeon).", "Our DFT code, r²SCAN+rVV10 relaxation, 2 runs (20 atoms): 14 s (60 k-points, 2 steps) and 20 s (12 k-points, 6 steps) on 16 vCPUs (Intel Xeon).", "Our DFT code, r²SCAN+rVV10 single point with band energies, 3 runs (20 atoms, 12 k-points): from 8 s (bands at 10 k-points) to 14 s (bands at 45 k-points) on 16 vCPUs (Intel Xeon), summing to 34 s.", "Our DFT code, r²SCAN+rVV10+SOC single point with band energies, 2 runs (20 atoms, 12 k-points): 28 s (bands at 14 k-points) and 37 s (with a search for the band edges over many further k-points) on 16 vCPUs (Intel Xeon).", "Together these used 40 vCPU-minutes."]}}